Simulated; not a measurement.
{"formula": "Ag2TeBr6", "space_group": "R-3", "property": "spin–orbit splittings at the band edges", "method": {"name": "r²SCAN with spin–orbit coupling", "program": "dft", "known_error": "In our tests on 11 semiconductors with no atom heavier than tellurium, r²SCAN's split-off energies were typically 5% under the measured ones (in Carrier and Wei, arXiv:cond-mat/0403409), while its gaps are usually too narrow, and its spin splittings have had only one test against measurement (Sakano et al., arXiv:1205.3005)."}, "notes": ["The bands, and so the gap, were made self-consistent with spin–orbit coupling, with no atom moved.", "The crystal has an inversion, which with time reversal keeps every level twofold, so no band's spins are split.", "Coordinates of k are in the reciprocal axes of the conventional cell.", "The remaining notes are on the crystal's structure and ground state.", "r²SCAN+rVV10 puts Cu's and Ag's filled d levels too high, so such a compound's gap is typically 1 to 2 eV too narrow, and can close.", "With spin–orbit coupling a gap in r²SCAN+rVV10 is usually too narrow, so it needn't be nearer the real one than the gap without."], "values": {"r²SCAN_gap_without_the_coupling_eV": 2.16, "r²SCAN_gap_with_the_coupling_eV": 1.88, "valence_top_at": "near k = (0.19, 0.15, 0.35)", "conduction_bottom_at": "Γ", "valence_spin_splitting_meV": 0, "valence_spin_splitting_coefficient_α_eV_Å": 0, "conduction_spin_splitting_meV": 0, "conduction_spin_splitting_coefficient_α_eV_Å": 0}, "structure": {"cell": {"a": 7.001, "c": 18.444}, "sites": [["Ag", "6c", 0, 0, 0.3205], ["Te", "3a", 0, 0, 0], ["Br", "18f", 0.0166, 0.3265, 0.0857]], "relaxed_in": "r²SCAN+rVV10", "starting_structure": "a calculated one, made by putting other elements into a structure from the Materials Project or the Crystallography Open Database and relaxing it with the learned potential PET-OMat"}, "ground_state": {"method": "r²SCAN+rVV10", "program": "dft", "energy_above_hull_meV_per_atom": 3, "magnetic_order": "none"}, "notes_on_the_results": {"notes": ["Without the coupling, the conduction edge at the zone-boundary point k = (0.5, 0, 0.5) has three levels within 600 meV. With it, the second pair of levels there lies 498 meV higher than the first, and the third 842 meV higher. The closest fit to one threefold level has a split-off energy of 518 meV. That doesn't count as a value, since levels so far apart may be unrelated, and fit by chance.", "Without the coupling, the valence edge isn't a threefold level that lies clear of the other bands, so it gets no split-off energy."]}, "run_times": {"this_property": ["r²SCAN single point, 2 runs (9 atoms): 4 s (50 k-points) and 14 s (162 k-points) on 4 vCPUs.", "r²SCAN single point with band energies, 3 runs (9 atoms, 50 k-points): from 7 s (bands at 42 k-points) to 7 s (bands at 15 k-points) on 4 vCPUs (Intel Xeon 6975P-C), summing to 21 s.", "r²SCAN+SOC single point with band energies (9 atoms, 50 k-points, with a search for the band edges over many further k-points): 7 s on 16 vCPUs (AMD EPYC).", "Together these used 4.5 vCPU-minutes."]}}